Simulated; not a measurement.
{"formula": "MnCr2TiSe6", "space_group": "R3", "property": "effective masses", "method": {"name": "r²SCAN without spin–orbit coupling or phonons, as the bare bands' conductivity masses, averaged over each edge's carriers at 300 K", "program": "The DFT code and BoltzTraP2 26.3.1", "known_error": "We have no test on magnets, whose masses depend strongly on the functional."}, "notes": ["A carrier's mass is the harmonic mean over directions.", "The distance to the next band is the least at one k-point, among the states within 0.1 eV of the edge.", "A density-of-states mass is that of one band with both spins which would hold as many carriers.", "The moments are held in their order, which a real crystal may have lost at 300 K. Another order, even of nearly the same energy, can halve or double a heavy mass.", "Coordinates of k are in the reciprocal axes of the conventional cell.", "The remaining notes are on the crystal's structure and ground state.", "r²SCAN can choose the wrong magnetic order, or give one to a crystal that really has none."], "caution": "Some of these results are doubtful; see the notes after them.", "values": {"electron_mass_mₑ": 2.0, "electron_masses_by_direction_mₑ": {"in the ab plane": 2.2, "along c": 1.7}, "electron_density_of_states_mass_mₑ": 3.3, "effective_density_of_conduction_states_at_300_K_per_cm3": 1.5e+20, "conduction_bottom_at": "zone-boundary point k = (0, 0.5, 1)", "distance_to_the_next_conduction_band_of_its_spin_eV": 0.08, "distance_to_the_conduction_bottom_of_the_other_spin_eV": 0.56, "hole_mass_mₑ": 0.9, "hole_masses_by_direction_mₑ": {"in the ab plane": 1.1, "along c": 0.64}, "hole_density_of_states_mass_mₑ": 2.3, "effective_density_of_valence_states_at_300_K_per_cm3": 8.9e+19, "valence_top_at": "near k = (0.01, 0, 1.41)", "distance_to_the_next_valence_band_of_its_spin_eV": 0.0, "distance_to_the_valence_top_of_the_other_spin_eV": 0.28}, "structure": {"cell": {"a": 6.433, "c": 17.48}, "sites": [["Mn", "3a", 0, 0, 0], ["Cr", "3a", 0, 0, 0.1882], ["Cr", "3a", 0, 0, 0.6885], ["Ti", "3a", 0, 0, 0.5018], ["Se", "9b", 0.0159, 0.3483, 0.7639], ["Se", "9b", 0.0269, 0.6753, 0.2626]], "relaxed_in": "r²SCAN", "starting_structure": "a calculated one from the Alexandria database"}, "ground_state": {"method": "r²SCAN", "program": "dft", "energy_above_hull_meV_per_atom": 94, "magnetic_order": "ferromagnetic"}, "notes_on_the_results": {"notes": ["HSE06 puts the valence top at Γ, so the holes' masses may differ from these.", "The gap of these bands, 0.16 eV, is well under HSE06's, 0.54, but HSE06 can overstate the gaps of such compounds, so either may be the nearer.", "The real crystal may be a metal, without these band edges.", "The remaining notes are on the crystal's structure and ground state.", "Calculated moments can open a gap as narrow as this crystal's in one that is really a metal, as r²SCAN's do in TaSe₂, though a real gap may also be wider."]}, "run_times": {"this_property": ["r²SCAN single point with band energies, 7 runs (10 atoms, 6×6×6 k-mesh, spin-polarised): from 15 s (bands at 1 k-point) to 84 s (bands at 320 k-points) on 16 vCPUs, summing to 5.2 min.", "BoltzTraP2, band interpolation and Boltzmann transport (10 atoms, 7 bands, 589 irreducible k-points): 34 s on 4 vCPUs (AMD EPYC).", "Together these used 85 vCPU-minutes."]}}